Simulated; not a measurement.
{"formula": "CaPd2Si3", "space_group": "C2/m", "property": "relaxed structure and formation energy", "method": {"name": "r²SCAN", "program": "dft", "known_error": "On alloys and other crystals with few anions or none in our tests, it missed measured formation enthalpies by 0.05 eV per atom and volumes by 1.5% on average. Its competing phases and elements may have used any of our builds. Put on one zero, their energies agreed within 0.13 meV per atom in nine of ten, but about one magnetic run in fifty ended in another state."}, "notes": ["The hull is built from a list of measured and predicted phases of these elements, in the same method. Most of those were relaxed by a learned potential and then loosely by DFT, which in a few left the potential's cell as it was.", "In our tests the cohesive energies of 22 transition metals missed by 0.4 eV per atom on average, and a compound carries its elements' errors in proportion.", "The states at the Fermi level are averaged over about 0.1 eV.", "A label such as Ca1 counts that element's sites, in the structure's order.", "The formation energy is relative to fcc Ca, fcc Pd (ferromagnetic in r²SCAN, unlike the real metal; the moments lower that metal by about 10 meV per Pd atom) and diamond Si.", "Our list of phases has no other structure of this formula, so none was compared."], "values": {"formation_energy_eV_per_atom": -0.562, "energy_above_hull_meV_per_atom": 117, "cohesive_energy_eV_per_atom": 4.61, "band_gap_eV": 0.0, "states_at_fermi_level_per_eV_per_atom": 0.3, "unenhanced_sommerfeld_coefficient_mJ_per_K2_per_mol_of_atoms": 0.71, "density_g_per_cm3": 5.55, "volume_Å3_per_atom": 16.8, "magnetic_order": "none", "dimensions_of_bonding": 3, "is_polar": false, "nearest_neighbours_Å": {"Si–Si": 2.41, "Pd–Si": 2.43, "Ca–Si": 3.04, "Ca–Pd": 3.11}, "neighbours": {"Ca1": "6 Pd (4 at 3.11 and 2 at 3.15 Å) and 10 Si (4 at 3.19, 4 at 3.23 and 2 at 3.46 Å)", "Ca2": "9 Si at 3.04 to 3.39 Å and 7 Pd at 3.21 to 3.57 Å [1 more Si at 3.86 Å]", "Pd1": "6 Si at 2.48 to 2.56 Å, 4 Ca (1 at 3.15, 2 at 3.31 and 1 at 3.57 Å) and 2 Pd at 3.25 Å", "Pd2": "7 Si at 2.43 to 2.59 Å, 1 Pd at 2.80 Å and 2 Ca at 3.21 Å", "Pd3": "5 Si (3 at 2.44, 1 at 2.47 and 1 at 2.49 Å), 1 Pd at 2.80 Å and 4 Ca (2 at 3.11 and 2 at 3.22 Å)", "Si1": "4 Pd (2 at 2.49 and 2 at 2.59 Å), 4 Si at 2.63 Å and 4 Ca at 3.39 Å", "Si2": "4 Pd (2 at 2.44 and 2 at 2.58 Å), 3 Si (2 at 2.63 and 1 at 2.67 Å) and 3 Ca (1 at 3.13, 1 at 3.24 and 1 at 3.46 Å) [3 more Si at 3.23 to 3.36 Å]", "Si3": "4 Pd (1 at 2.43, 1 at 2.48 and 2 at 2.57 Å), 3 Si (1 at 2.67 and 2 at 2.69 Å) and 2 Ca at 3.08 Å", "Si4": "1 Si at 2.41 Å, 4 Pd (1 at 2.44, 1 at 2.50 and 2 at 2.55 Å) and 4 Ca (2 at 3.04 and 2 at 3.23 Å)", "Si5": "3 Si (1 at 2.41 and 2 at 2.69 Å), 4 Pd (1 at 2.47, 1 at 2.53 and 2 at 2.56 Å) and 3 Ca (2 at 3.19 and 1 at 3.25 Å) [2 more Si at 3.23 Å]"}, "lowest_mixture_of_other_formulas": [{"formula": "CaPd2Si2", "space_group": "I4/mmm", "share_of_atoms": 0.833, "formation_energy_eV_per_atom": -0.815, "structure_is_from": "the Materials Project"}, {"formula": "Si", "share_of_atoms": 0.167}], "energy_above_that_mixture_meV_per_atom": 117}, "structure": {"cell": {"a": 15.921, "b": 4.062, "c": 9.674, "beta": 104.85}, "sites": [["Ca", "2a", 0, 0, 0], ["Ca", "4i", 0.1508, 0, 0.7082], ["Pd", "4i", 0.2044, 0, 0.0903], ["Pd", "4i", 0.347, 0, 0.5481], ["Pd", "4i", 0.4951, 0, 0.2408], ["Si", "2d", 0, 0.5, 0.5], ["Si", "4i", 0.0527, 0, 0.3705], ["Si", "4i", 0.2171, 0, 0.3514], ["Si", "4i", 0.3562, 0, 0.0614], ["Si", "4i", 0.3616, 0, 0.8145]], "relaxed_in": "r²SCAN", "before_relaxation": {"source": "a guess, made by putting other elements into a known structure and scaling its cell", "space_group": "C2/m", "cell": {"a": 16.115, "b": 4.05, "c": 9.719, "beta": 105.36}, "sites": [["Ca", "2a", 0, 0, 0], ["Ca", "4i", 0.1514, 0, 0.7048], ["Pd", "4i", 0.2038, 0, 0.0998], ["Pd", "4i", 0.354, 0, 0.5571], ["Pd", "4i", 0.4941, 0, 0.2423], ["Si", "2d", 0, 0.5, 0.5], ["Si", "4i", 0.0512, 0, 0.3601], ["Si", "4i", 0.2207, 0, 0.3697], ["Si", "4i", 0.3507, 0, 0.0593], ["Si", "4i", 0.3635, 0, 0.8103]]}}, "notes_on_the_results": {"notes": ["DFT reaches this structure both by itself and after a learned potential has taken the relaxation's first steps. No distortion of lower symmetry was looked for, except any that an order of spins or orbitals brings, so the crystal may be unstable against one.", "No lower state came from starting with parallel spins."]}, "run_times": {"relaxation_and_ground_state": ["The learned potential PET-MAD, first guess at the structure, which DFT may not use (18 atoms): 16 s on 4 vCPUs (AMD EPYC).", "r²SCAN single point, 2 runs (18 atoms, 36 k-points, spin-polarised): 21 to 24 s each on 4 vCPUs (AMD EPYC).", "r²SCAN single point, 4 runs (18 atoms): from 6 s (120 k-points, light settings) to 19 s (375 k-points) on 16 vCPUs (AMD EPYC), summing to 49 s.", "r²SCAN relaxation, 2 runs (18 atoms): 8 s (60 k-points, 5 steps) and 22 s (144 k-points, 7 steps) on 16 vCPUs (AMD EPYC).", "r²SCAN single point with band energies (18 atoms, 160 k-points, bands at 229 k-points): 24 s on 16 vCPUs (AMD EPYC).", "Together these used 32 vCPU-minutes."]}}